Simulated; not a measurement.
{"formula": "SnSi2S6", "space_group": "C2/c", "property": "refractive index and optical absorption", "method": {"name": "r²SCAN by independent particles, moved to HSE06's gap, without excitons, local fields, phonons or spin–orbit coupling", "program": "dft", "known_error": "In our tests on 54 crystals with direct gaps over 1.2 eV, it missed the refractive index measured below the gap by 3% on average, while Abbe numbers were about a quarter too high, and absorption near the edge was often only half the measured."}, "notes": ["The onsets share the error of HSE06's gap. In our tests on 150 semiconductors to which it gave 1 to 4 eV, HSE06 missed the measured gap by 0.3 eV on average, and was up to about 1 eV too narrow in ionic ones.", "Coordinates of k are in the reciprocal axes of the conventional cell.", "The remaining notes are on the crystal's structure and ground state.", "The gap in r²SCAN is typically 20 to 30% too narrow, by our tests."], "values": {"refractive_index_at_long_wavelengths": 2.33, "electronic_permittivity": 5.41, "refractive_index_at_589_nm": 2.46, "refractive_index_at_589_nm_by_polarisation": {"nearly perpendicular to the ab plane": 2.39, "along b": 2.45, "at 4° from a": 2.54}, "birefringence_at_long_wavelengths": 0.116, "birefringence_at_589_nm": 0.149, "abbe_number": 12, "onset_of_direct_absorption_at_1_per_μm_eV": 2.97, "onset_above_band_gap_eV": 0.24, "onset_of_direct_absorption_at_10_per_μm_eV": 3.25, "direct_absorption_at_589_nm_per_μm": 0, "efficiency_of_an_ideal_solar_cell_0.5_μm_thick_by_direct_absorption_percent": 4.5}, "structure": {"cell": {"a": 12.803, "b": 12.849, "c": 5.873, "beta": 116.48}, "sites": [["Sn", "4e", 0, 0.2083, 0.25], ["Si", "8f", 0.2139, 0.4216, 0.3216], ["S", "8f", 0.1083, 0.0889, 0.6005], ["S", "8f", 0.1281, 0.2883, 0.1004], ["S", "8f", 0.1582, 0.4342, 0.6126]], "relaxed_in": "r²SCAN", "starting_structure": "a calculated one from the Alexandria database"}, "ground_state": {"method": "r²SCAN", "program": "dft", "energy_above_hull_meV_per_atom": 71, "magnetic_order": "none"}, "notes_on_the_results": {"notes": ["Every transition is moved up by 0.70 eV, which makes the least direct gap 2.95 eV, as in HSE06. The band gap in HSE06 is 2.72 eV, and without phonons nothing is absorbed between the two.", "The transition across r²SCAN's least direct gap, at a point near k = (0.35, 0, −0.32), is weak: its Kane energy 2|p|²/m is 0.04 eV, as a mean over polarisations. The first transition at that point whose mean Kane energy is 1 eV or more lies 1.89 eV higher.", "Some polarisation reaches 1 per μm at 2.95 eV, and at 3.20 eV all of them do, a spread of 0.25 eV. The first polarisation lies along b and the last at 11° from c, 90° apart.", "Up to 10 eV, the mean ε₂, smoothed by 0.1 eV, has peaks of 2.8 at 3.5 eV and 7.9 at 6.9 eV.", "Sunlight (AM1.5G) offers 3.8 mA/cm² above the band gap of 2.72 eV, of which a film 500 nm thick on a mirror, with no reflection at its front, absorbs 2.0 by direct transitions. With only the radiative loss of a perfect absorber with that gap, a film's efficiency would be 4.5%."]}, "run_times": {"this_property": ["HSE06 single point with band energies (18 atoms, 24 k-points, bands at 2 k-points): 20 s on 16 vCPUs (AMD EPYC).", "r²SCAN single point with independent-particle optics (18 atoms, 45 k-points, 138 bands, k·p interpolation between the k-points): 71 s on 4 vCPUs (AMD EPYC).", "r²SCAN single point with independent-particle optics (18 atoms, 45 k-points, 1 k-point for the optics, 31 empty bands): 22 s on 4 vCPUs (AMD EPYC).", "Together these used 12 vCPU-minutes."]}}